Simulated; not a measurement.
{"formula": "Ca2Cu2SbP", "space_group": "P-6m2", "property": "orbital make-up of the electronic states", "method": {"name": "r²SCAN, with Löwdin's projections of the states", "program": "our DFT code", "known_error": "In our tests on 61 crystals, our DFT code and VASP agreed within 0.05 eV on a centre and 1 point on a share nine times in ten, but another choice of orbitals often changes a share by 10 to 60% of itself, and typically moves a centre by 0.1 eV, or by 0.3 for an early metal's d and 0.7 for a metal's p."}, "notes": ["Our DFT code projects the states on free atoms' orbitals, made orthogonal by Löwdin's method, and our own script averages over energy, so counts and shares are approximate.", "A shell's centre is the mean energy of the middle 80% of its filled states, over all its element's atoms, and its marks are the means around their 10% and 90% points. Its count includes its share of the bonds, so a formally empty shell has one too.", "Energies are from the Fermi level, and states are counted down to −12 eV, or −17 for Sb 5s, Sb 5p and P 3p. A shell may have gaps between its marks, so its centre is a mean and needn't be a level. Weight in a distant band can pull a mark far out, and the centre too.", "Densities of states are of both spins, and are converged to about 5%, except beside narrow peaks and in dips. Those at the Fermi level are averaged over about 0.1 eV, so beside a steep edge they take in its tail.", "The rest of the states lies in shells that aren't named, such as most elements' outer s, or in no orbital, as between the atoms. Most metals' empty p shells aren't projected on, so their neighbours' counts and shares take in part of that weight.", "The empty d shell of Ca is projected on for the shares, and not for the counts.", "The d shell of Ca is wide enough to take in part of the neighbours' states, so its weight at the Fermi level can be too high.", "These states are calculated without spin–orbit coupling, which would split Sb 5p."], "caution": "The crystal's structure or ground state is in some doubt; see the notes after the results.", "values": {"filled_shells": {"Cu 3d": {"electrons_per_atom": 9.8, "centre_eV": -3.85, "lower_mark_eV": -4.7, "upper_mark_eV": -2.8}, "Sb 5s": {"electrons_per_atom": 1.7, "centre_eV": -10.49, "lower_mark_eV": -11.2, "upper_mark_eV": -6.6}, "Sb 5p": {"electrons_per_atom": 4.7, "centre_eV": -3.48, "lower_mark_eV": -5.8, "upper_mark_eV": -1.6}, "P 3p": {"electrons_per_atom": 4.7, "centre_eV": -3.79, "lower_mark_eV": -5.8, "upper_mark_eV": -1.9}}, "states_at_the_fermi_level_per_eV_per_atom": 0.073, "mean_states_per_eV_per_atom_in_ranges_from_the_fermi_level": {"−1.5 to 0 eV": 0.087, "−0.3 to 0 eV": 0.035, "0 to 0.3 eV": 0.44, "0 to 1.5 eV": 0.44}, "shares_at_the_fermi_level_percent": {"Ca 3d": 57, "Sb 5p": 6, "P 3p": 4, "Cu 3d": 3, "the rest": 30}, "states_at_the_fermi_level_per_eV_per_atom_of_its_element": {"Ca 3d": 0.12, "Cu 3d": 0.007, "Sb 5s": 0.001, "Sb 5p": 0.026, "P 3p": 0.019}}, "structure": {"cell": {"a": 4.243, "c": 8.061}, "sites": [["Ca", "2g", 0, 0, 0.2357], ["Cu", "1c", "1/3", "2/3", 0], ["Cu", "1f", "2/3", "1/3", 0.5], ["Sb", "1d", "1/3", "2/3", 0.5], ["P", "1e", "2/3", "1/3", 0]], "relaxed_in": "r²SCAN", "starting_structure": "a calculated one from the Open Quantum Materials Database"}, "ground_state": {"method": "r²SCAN", "program": "our DFT code", "energy_above_hull_meV_per_atom": 64, "magnetic_order": "none"}, "notes_on_the_results": {"notes": ["Within 1.5 eV of the Fermi level the density of states, per eV and atom and averaged over about 0.1 eV, is highest (0.63) at +0.35 eV. It stays above half of that from +0.08 to +1.28 eV. Within 1.5 eV of the Fermi level it is lowest (0.033) at −0.15 eV.", "The remaining notes are on the crystal's structure and ground state.", "The ground state's bands, in r²SCAN, touch or overlap only slightly, and that functional can close a real gap."]}, "run_times": {"this_property": ["Our DFT code, r²SCAN single point with density of states, 2 runs (6 atoms, 500 k-points, 2,592-point k-mesh for the density of states): 48 to 50 s each on 4 vCPUs (AMD EPYC).", "Of these, the runs added for the analysis of the shells (methods run: r²SCAN) used 3.3 vCPU-minutes.", "Of these, the runs added for the analysis of the Fermi level (methods run: r²SCAN) used 3.2 vCPU-minutes.", "A calculation may also rest on runs that weren't added for it."]}}